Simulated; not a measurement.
{"formula": "BaAgAu4In2", "space_group": "R-3m", "property": "orbital make-up of the electronic states", "method": {"name": "r²SCAN, with Löwdin's projections of the states", "program": "our DFT code", "known_error": "In our tests on 61 crystals, our DFT code and VASP agreed within 0.05 eV on a centre and 1 point on a share nine times in ten, but another choice of orbitals often changes a share by 10 to 60% of itself, and typically moves a centre by 0.1 eV, or by 0.3 for an early metal's d and 0.7 for a metal's p."}, "notes": ["Our DFT code projects the states on free atoms' orbitals, made orthogonal by Löwdin's method, and our own script averages over energy, so counts and shares are approximate.", "A shell's centre is the mean energy of the middle 80% of its filled states, over all its element's atoms, and its marks are the means around their 10% and 90% points. Its count includes its share of the bonds, so a formally empty shell has one too.", "Energies are from the Fermi level, and states are counted down to −12 eV, or −17 for Ba 5p, In 5s and In 5p. A shell may have gaps between its marks, so its centre is a mean and needn't be a level. Weight in a distant band can pull a mark far out, and the centre too.", "Densities of states are of both spins, and are converged to about 5%, except beside narrow peaks and in dips. Those at the Fermi level are averaged over about 0.1 eV, so beside a steep edge they take in its tail.", "The rest of the states lies in shells that aren't named, such as most elements' outer s, or in no orbital, as between the atoms. Most metals' empty p shells aren't projected on, so their neighbours' counts and shares take in part of that weight.", "The empty d shell of Ba is projected on for the shares, and not for the counts.", "The d shell of Ba is wide enough to take in part of the neighbours' states, so its weight at the Fermi level can be too high.", "These states are calculated without spin–orbit coupling, which would split Au 5d, Ba 5p and In 5p."], "values": {"filled_shells": {"Ba 5p": {"electrons_per_atom": 6.0, "centre_eV": -13.61, "lower_mark_eV": -13.7, "upper_mark_eV": -13.4}, "Ag 4d": {"electrons_per_atom": 9.9, "centre_eV": -4.74, "lower_mark_eV": -6.1, "upper_mark_eV": -3.2}, "Au 5d": {"electrons_per_atom": 9.7, "centre_eV": -4.49, "lower_mark_eV": -5.8, "upper_mark_eV": -3.3}, "In 5s": {"electrons_per_atom": 1.5, "centre_eV": -5.54, "lower_mark_eV": -8.2, "upper_mark_eV": -1.0}, "In 5p": {"electrons_per_atom": 2.4, "centre_eV": -3.3, "lower_mark_eV": -6.6, "upper_mark_eV": -0.4}}, "states_at_the_fermi_level_per_eV_per_atom": 0.39, "mean_states_per_eV_per_atom_in_ranges_from_the_fermi_level": {"−1.5 to 0 eV": 0.36, "−0.3 to 0 eV": 0.36, "0 to 0.3 eV": 0.41, "0 to 1.5 eV": 0.35}, "shares_at_the_fermi_level_percent": {"In 5p": 40, "Ba 5d": 17, "Au 5d": 10, "In 5s": 8, "Ag 4d": 1, "the rest": 24}, "states_at_the_fermi_level_per_eV_per_atom_of_its_element": {"Ba 5d": 0.52, "Ag 4d": 0.043, "Au 5d": 0.076, "In 5s": 0.12, "In 5p": 0.62}}, "structure": {"cell": {"a": 4.677, "c": 29.505}, "sites": [["Ba", "3a", 0, 0, 0], ["Ag", "3b", 0, 0, 0.5], ["Au", "6c", 0, 0, 0.1368], ["Au", "6c", 0, 0, 0.4033], ["In", "6c", 0, 0, 0.2365]], "relaxed_in": "r²SCAN", "starting_structure": "a calculated one from the Alexandria database"}, "ground_state": {"method": "r²SCAN", "program": "our DFT code", "energy_above_hull_meV_per_atom": 79, "magnetic_order": "none"}, "notes_on_the_results": {"notes": ["Within 1.5 eV of the Fermi level the density of states, per eV and atom and averaged over about 0.1 eV, is highest (0.44) at +0.05 eV. Within 1.5 eV of the Fermi level it is lowest (0.28) at +0.80 eV."]}, "run_times": {"this_property": ["Our DFT code, r²SCAN single point with density of states, 2 runs (8 atoms, 9×9×9 k-mesh, 16×16×16 k-mesh for the density of states): 34 to 35 s each on 16 vCPUs (AMD EPYC).", "Of these, the runs added for the analysis of the shells (methods run: r²SCAN) used 9.1 vCPU-minutes.", "Of these, the runs added for the analysis of the Fermi level (methods run: r²SCAN) used 9.3 vCPU-minutes.", "A calculation may also rest on runs that weren't added for it."]}}